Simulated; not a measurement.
{"film": "amorphous Ga–Zn oxide (Ga:Zn = 1:5)", "defect": "one added H", "method": "Plane-wave PAW DFT in VASP 6.6.1, with the potentials In_d, Ga_d_GW, Zn, O and H, at 450 eV, in a periodic amorphous cell of about 72 metal atoms, made self-consistent at the one k-point (¼, ¼, ¼). Each run begins with a rough one in PBEsol, which in a charged cell gives a BRMIX warning, as it starts from neutral atoms. Every run is a single point at a structure that r²SCAN relaxed in our DFT code, in a cell that a learned potential had quenched. A defect's structure is a minimum from a search about one site. It needn't be the lowest there, nor its charge the stable one. The cell has one defect for about 100 O, and a uniform background cancels any charge. Its O are matched to the perfect film's by the least movement, which also names any vacant site, and a distance from the defect is from the nearest of that site and its H. The O K edge is the absorption of X-rays by one O's 1s electron, in the dipole approximation, as the mean of three polarisations. The cell is made self-consistent, without spin, with a whole 1s electron or half of one taken from that O and from the cell, in the meta-GGA r²SCAN or LAK. With that density held, the empty levels are found at four special k-points. A line's energy is its level, plus the cost in total energy of the whole hole in the same functional, plus one constant for each method, which puts crystalline ZnO's highest peak at 537.6 eV, the median of seven published spectra, which span 1.1 eV. Lines are Gaussians, 1 eV wide at half height, and there are no vibrations or excitations of a second electron. Everything is for 528 to 548 eV. The edge is where the cross-section first reaches 0.25 Mb, the mean energy is weighted by it, and a peak is a maximum that stands out by 3% of the highest. An initial-state shift is the depth of r²SCAN's 1s level with no hole, less the mean in the perfect cell. For that, the levels of the half of the atoms that lie furthest from the defect are aligned with the perfect cell's. The O is the hydroxyl's, or at a vacancy the one within 4 Å whose level the vacancy changes most, up or down. It's compared with the O at the same site of the perfect film. A film's spectrum would be the mean over all its O. The initial-state shifts aren't corrected for the charged defect's periodic images or background. In, Ga and Zn count as bonded to O within 2.65, 2.35 and 2.5 Å, and to H within 2.45, 2.2 and 2.25, and H to O within 1.3.", "film's_making": "The film is modelled by 7 cubic, periodic and stoichiometric cells of 150 atoms, with no surface and no hydrogen of their own. A learned potential cooled each from a melt, at 30 K/ps from 1,900 to 700 K, at no pressure. Most compositions were cooled more slowly, but those like this one then tend to crystallise. 1 more of this film's cells was dropped for beginning to crystallise. r²SCAN relaxed the cells to zero pressure, though a cube keeps a shear stress of about 1 GPa, and aged them: it put a vacancy (neutral, and +2) or a proton at each O, or a hydride beside each metal atom, relaxed, undid that and relaxed again, and kept any form that was over 0.04 eV lower with no O–O or metal–metal bond. A wider search can still find lower ones. A sputtered or ALD film isn't made so, and its structure may differ.", "known_errors": "At three sites in r²SCAN with a whole hole, a 3×3×3 mesh in place of the four k-points changed the cross-section by 1% on average, and moved the edge and peaks by at most 0.1 eV, though a faint peak can come or go. No larger cell was tried, and no second code has repeated a spectrum.", "lab_check": "Six measured peaks of crystalline β-Ga₂O₃, In₂O₃ and Mg(OH)₂ were compared with our nearest ones. On the scale that we had fixed beforehand, from the highest peaks of ZnO and MgO, r²SCAN's with a whole hole were 1.0 eV off on average, or 30% of the peaks' spacing, which misses our bar of 15%. That matched different peaks of MgO, so after seeing the spectra we set the scale here on ZnO alone. On it the miss is 0.5 eV (15%) with a whole hole in either functional, which is no fresh test. Half a hole does as well on the oxides, but gives no separate first peak in the hydroxide. The heights weren't checked, and we found no measured spectrum of a film like these or of a defect.", "series": "O K edges: added H atoms in amorphous Ga–Zn oxide (Ga:Zn = 1:5)", "cell": {"name": "cell 2, site 108", "atoms_with_no_defect": "Ga12 Zn60 O78", "side_Å": 12.43, "film's_density_g/cm³": 5.27}, "charge": "+1", "hydrogen_is": "a hydroxyl", "atoms_within_4_Å_of_the_defect_or_described_below,_by_their_numbers_in_this_cell,_xyz_in_Å": "H 150: 0.00 0.00 0.00; O 100: -0.83 -0.39 -0.31; Zn 63: -1.01 -1.99 0.85; Zn 28: -2.42 0.96 -0.12; Zn 48: -0.77 -0.95 -2.33; O 108: 2.57 -0.67 0.06; O 88: -1.23 2.55 0.40; O 77: 1.17 -1.50 -2.28; Zn 43: 2.30 0.17 -1.87; O 109: 0.79 -2.70 0.96; Ga 11: 0.36 2.61 1.45; O 94: 0.26 1.36 2.73; Zn 16: 1.84 -2.42 -0.69; Zn 20: 2.17 -1.76 2.02; O 128: 1.78 2.94 0.35; O 123: -1.76 -1.69 2.58; O 83: -2.87 0.76 -1.98; O 73: -0.55 0.43 -3.70; Zn 37: -1.34 3.28 -1.31; O 149: 2.32 2.07 -2.29; O 122: -3.66 0.76 1.30; O 80: -2.29 -2.09 -2.52", "O": "atom 100", "is": "a hydroxyl's O", "neighbours_(and_how_many_O_each_metal_has)": "Zn at 1.99 Å (4 O), Zn at 2.09 Å (4 O), Zn at 2.10 Å (4 O); H at 0.968 Å", "from_the_defect_Å": 0.97, "in_the_perfect_film": "Zn at 1.87 Å (4 O), Zn at 1.91 Å (4 O), Zn at 1.93 Å (4 O)", "moved_from_there_Å": 0.09, "initial-state_shift_in_r²SCAN_eV": 1.23, "of_which_the_change_from_the_perfect_film_eV": 2.17, "absorption_in_the_perfect_film": {"cross-section_in_Mb_at_every_0.5_eV_from_528_eV": {"r²SCAN, whole hole": "0.00 0.00 0.00 0.00 0.01 0.05 0.12 0.23 0.37 0.58 0.74 0.77 0.73 0.74 0.75 0.83 1.00 1.09 0.90 0.69 0.61 0.57 0.53 0.50 0.44 0.40 0.41 0.40 0.39 0.40 0.40 0.40 0.41 0.46 0.46 0.37 0.33 0.33 0.37 0.40 0.38", "r²SCAN, half a hole": "0.00 0.00 0.00 0.02 0.05 0.09 0.16 0.25 0.37 0.56 0.68 0.70 0.74 0.73 0.73 0.84 1.08 1.22 1.12 0.99 0.87 0.76 0.68 0.62 0.57 0.56 0.54 0.50 0.47 0.47 0.46 0.47 0.53 0.57 0.48 0.40 0.38 0.42 0.44 0.43 0.40", "LAK, whole hole": "0.00 0.00 0.00 0.00 0.02 0.06 0.14 0.25 0.42 0.63 0.75 0.72 0.69 0.74 0.78 0.85 0.99 1.03 0.83 0.65 0.59 0.55 0.50 0.47 0.41 0.39 0.39 0.39 0.38 0.38 0.39 0.39 0.40 0.45 0.43 0.34 0.31 0.32 0.37 0.40 0.37"}, "peaks_in_eV_(and_Mb)": {"r²SCAN, whole hole": "533.3 (0.77), 536.4 (1.09), 544.8 (0.47)", "r²SCAN, half a hole": "536.5 (1.22), 544.4 (0.57), 547.0 (0.45)", "LAK, whole hole": "533.1 (0.75), 536.3 (1.04), 544.7 (0.45)"}, "edge_eV": {"r²SCAN, whole hole": 531.59, "r²SCAN, half a hole": 531.52, "LAK, whole hole": 531.5}, "mean_energy_eV": {"r²SCAN, whole hole": 538.52, "r²SCAN, half a hole": 538.75, "LAK, whole hole": 538.43}}, "absorption_with_the_defect": {"cross-section_in_Mb_at_every_0.5_eV_from_528_eV": {"r²SCAN, whole hole": "0.00 0.00 0.00 0.00 0.00 0.00 0.00 0.00 0.01 0.05 0.19 0.32 0.43 0.63 0.99 1.27 1.27 1.12 1.05 1.02 0.99 0.98 1.01 0.95 0.77 0.70 0.70 0.62 0.51 0.42 0.40 0.43 0.40 0.32 0.28 0.28 0.30 0.31 0.33 0.37 0.34", "r²SCAN, half a hole": "0.00 0.00 0.00 0.00 0.00 0.00 0.00 0.00 0.01 0.03 0.08 0.14 0.23 0.37 0.59 0.82 0.94 0.98 1.05 1.09 1.11 1.21 1.33 1.20 1.07 1.10 1.02 0.85 0.68 0.62 0.65 0.62 0.49 0.39 0.37 0.37 0.36 0.38 0.44 0.41 0.35", "LAK, whole hole": "0.00 0.00 0.00 0.00 0.00 0.00 0.00 0.00 0.01 0.10 0.29 0.40 0.48 0.67 1.01 1.22 1.18 1.04 0.98 0.99 0.98 0.95 0.97 0.94 0.76 0.67 0.67 0.60 0.49 0.40 0.38 0.41 0.39 0.31 0.28 0.28 0.29 0.30 0.31 0.35 0.33"}, "peaks_in_eV_(and_Mb)": {"r²SCAN, whole hole": "535.7 (1.30)", "r²SCAN, half a hole": "539.0 (1.33), 547.1 (0.44)", "LAK, whole hole": "535.6 (1.23)"}, "edge_eV": {"r²SCAN, whole hole": 533.22, "r²SCAN, half a hole": 534.09, "LAK, whole hole": 532.9}, "mean_energy_eV": {"r²SCAN, whole hole": 539.13, "r²SCAN, half a hole": 539.95, "LAK, whole hole": 539.02}}, "change_from_the_perfect_film_eV": {"edge": {"r²SCAN, whole hole": 1.63, "r²SCAN, half a hole": 2.57, "LAK, whole hole": 1.4}, "mean energy": {"r²SCAN, whole hole": 0.61, "r²SCAN, half a hole": 1.21, "LAK, whole hole": 0.59}}, "run_times": ["r²SCAN ground state, with core levels and field gradients, in VASP, 2 runs (150 to 151 atoms): 541 to 637 s each on 16 vCPUs (AMD EPYC).", "r²SCAN single point with a core hole, and its absorption at that density, in VASP, 2 runs (150 to 151 atoms): 1,625 to 1,671 s each on 16 vCPUs (AMD EPYC).", "r²SCAN single point with half a core hole, and its absorption at that density, in VASP, 2 runs (150 to 151 atoms): 1,211 to 1,686 s each on 16 vCPUs (AMD EPYC, Intel Xeon).", "LAK single point with a core hole, and its absorption at that density, in VASP, 2 runs (150 to 151 atoms): 1,016 to 1,675 s each on 16 vCPUs (AMD EPYC).", "LAK ground state, with core levels and field gradients, in VASP, 2 runs (150 to 151 atoms): 454 to 456 s each on 16 vCPUs (AMD EPYC)."]}